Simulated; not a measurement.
{"reaction": "[Al(H₂O)₆]³⁺ + C₄H₅NO₄²⁻ ⇌ [Al(C₄H₅NO₄)(H₂O)₃]⁺ + 3 H₂O", "what": "Binding of C₄H₅NO₄²⁻, to give Al(III) with 1 × iminodiacetate, at a net charge of +1", "ligand": {"name": "iminodiacetate", "as_a_neutral_molecule": "C₄H₇NO₄", "SMILES_without_its_movable_protons,_and_with_its_donors_numbered": "[NH:1](CC([O-:4])=[O:5])CC([O-:2])=[O:3]"}, "about": "An equilibrium in water at 25 °C and infinite dilution, of the sort that decides what wet etches, cleans and polishes dissolve and keep in solution. A complex here has one central atom, and is given in its lowest form found, with whatever number of bound waters that has. Ions and ligands are crossed to fill series, so many of these species would really precipitate, polymerise or react further, or form too slowly to be seen, and none of that is considered.", "series": ["Binding of C₄H₅NO₄²⁻, to give M(III) with 1 × iminodiacetate, at a net charge of +1", "Binding of L, with a charge of −2, to give Al(III) with 1 × L, at a net charge of +1", "Binding of C₄H₅NO₄²⁻, to give Al(III) with n × iminodiacetate, at a net charge of +3 − 2n"], "method": {"solvent": "There are two models of the water, both inside a continuum. The fuller one gives each solute 12 explicit outer waters, beyond any that are bound to its centre. The other has no outer waters. The continuum has no hydrogen bonds, and hydrates small or highly charged ions too weakly, so without outer waters a reaction that neutralises charge is often too favourable by many powers of ten.", "structures": "The learned potential OrbMol-v2, with a cheap continuum and corrections from DFT, searched the number of bound waters, the donors, the protons' places, the shape and the conformation. The lowest forms were then relaxed in B3LYP-D4 by PySCF, in C-PCM water with SMD's radii, with def2-SVP on H to F, def2-TZVP on heavier atoms (less the main groups' f functions), and diffuse functions on N, chalcogens and halogens. They were ranked by their free energy in ωB97M-V, the main method, less 8 kJ/mol for each bound water, which is our estimate of its gain from outer waters. The lowest was given outer waters, as were any close second and any likely form with one or two more bound waters, which may last only among outer ones. The lowest of those was then taken, by that method and the potential's vibrations, or by DFT's own where those were in doubt. It's used in every method. The model with no outer waters uses the form from which that cluster was begun, which needn't be its own lowest. Except under its clusters, a species is described below as it is with no outer waters.", "outer_waters": "The learned potential searched about 250 arrangements of the outer waters on that form, and B3LYP-D4 relaxed the whole of the likeliest cluster in which the solute keeps its protons and ligands. Its vibrations are from one-sided differences of DFT's forces, less the potential's estimate of their anharmonic error. A solute X has the chemical potential of X(H₂O)₁₂, less that of (H₂O)₁₂ at a twelfth of the liquid's concentration. One minimum so stands for the liquid's many arrangements. Bound waters may come off as it relaxes, which leaves more than 12 outer ones, and those further ones are subtracted at water's own chemical potential. The solute's conformation isn't searched again among the waters, so it may keep an inner hydrogen bond that they would really open. A free ligand, or an ion with only water's ligands, usually has the mean of two or three independent searches. Any CCSD(T) value with outer waters is ωB97M-V's, plus what CCSD(T) changes in the reaction without them, in which each proton is for this counted as H₃O⁺ less H₂O. There is none if a species has another form among the waters.", "free_energies": "All methods share the terms for nuclear motion: a rigid rotor with B3LYP-D4's unscaled harmonic vibrations, from differences of its forces, with Grimme's free-rotor entropy for modes under about 100 cm⁻¹. Small imaginary wavenumbers, which waters' nearly free turns often give, count as real. The terms include the spin's multiplicity and the symmetry number, which for a complex and its clusters is that of its donors on the nearest ideal polyhedron, halved if it's chiral and its ligand isn't. A linear complex has the whole molecule's, if that is larger. Other forms, conformers and orbital degeneracy aren't counted. Solutes are at 1 mol/L, and water is the pure liquid.", "energies": "Final energies are single points by PySCF, in the def2-TZVPD basis with density fitting, in SMD's continuum of water at 25 °C, with SMD18's radii for Br and I and at least 2 Å for each metal. Elements past Kr have def2's scalar-relativistic core potentials, and there is no other relativity, no spin–orbit coupling and no counterpoise correction. The second continuum is C-PCM, with 1.2 times the van der Waals radii (1.32 Å for H, and at least 2.4 Å for metals) and no surface tensions. The values in a vacuum are on the same structures. There most ions with two or more negative charges don't bind their last electrons, which only the basis holds in. CCSD(T) is a composite estimate of its basis limit in a vacuum, with ωB97M-V's solvation energy added: Hartree–Fock in quadruple zeta, MP2's correlation extrapolated from triple and quadruple zeta (both by PySCF), and Psi4's DLPNO-CCSD(T) less its local MP2 in triple zeta, with its normal cut-offs, but for a tight one on pairs and looser ones on triples. The bases are jun-cc-pV(n+d)Z for H, B to F and Al to Cl, cc-pwCVnZ for the d block, and aug-cc-pwCVnZ less its highest diffuse shell for the heavier p block, with core potentials from Cu on. The d block's outer cores and the heavier p block's d shells are correlated, and other cores are frozen. On 14 small reactions of ours, the local approximation was 0.014 eV (0.6% of their mean size) from canonical CCSD(T) on average, and at most 0.04 eV (3%), and bound every complex a little too weakly.", "water": "With outer waters, a water molecule's chemical potential is the step from (H₂O)₁₂ to (H₂O)₁₃, by the means of about 16 searches of each. Without them, it's that of one molecule in the continuum, at 55.34 mol/L.", "properties": "Charges, spins and Wiberg's bond orders are of ωB97M-V's orbitals in SMD, in intrinsic atomic orbitals that are built on the free atoms' Hartree–Fock orbitals. The frontier levels are that calculation's too, where the lowest empty one is often a diffuse state, and the dipole is about the centre of mass.", "tests": "Of 464 species that were searched again with twice the starts, 13 came out over 14 kJ/mol lower with outer waters, which is 2.5 powers of ten in a constant, and 13 as much higher. The largest fall was 25 kJ/mol. Of 925 searches of outer waters on ions that had several, 1 ended over 25 kJ/mol above their middle one, or the lower of two. Such a stray is left out, but wouldn't be noticed in a complex with a ligand, which nearly always has only one. In 189 reactions with no outer waters, ωB97M-V/def2-QZVPPD was 2.9 kJ/mol from the main method on average (4.2% of their free energies' mean size). In 189 reactions with no outer waters, ωB97M-V by Psi4 was 0.9 kJ/mol from the main method on average (1.3% of their free energies' mean size).", "runs": "The runs below include those on rival forms, whose warnings needn't apply to the forms that are used."}, "doubts": ["Some of these results are doubtful; see the notes after them."], "results": [{"model": "with 12 outer waters", "equation": "[Al(H₂O)₆]³⁺ + C₄H₅NO₄²⁻ ⇌ [Al(C₄H₅NO₄)(H₂O)₃]⁺ + 3 H₂O", "known_error": "Against 553 binding constants that were measured, or follow from measured constants, ωB97M-V's values with 12 outer waters were 2.5 powers of ten off on average (50% of their mean size), with a mean error of +1.8. The other methods' average misses were: PBE0-D3(BJ) 3.3, r²SCAN-D4 2.9, CCSD(T) 2.5 (on 131). Between like-charged cases that differ only in the ion or the ligand, the 2741 changes were off by 67% of their measured mean size, and 92% of the 1754 of a power of ten or more had the right sign. Within one oxidation state, the 2708 changes were off by 67% of their measured mean size, and 92% of the 1736 of a power of ten or more had the right sign. The check of ωB97M-V, whose marks were 2 powers of ten, 50% and 85%, was missed. For the 80 with a ligand that we class, like this one, as binding by three or more donors, the mean error was +6.2, with a standard deviation of 4.0. For the 22 with this case's charges, the mean error was +1.6, with a standard deviation of 1.7. For the 10 with this ion, the mean error was +3.8, with a standard deviation of 4.7. For the 6 with this ligand, the mean error was +4.7, with a standard deviation of 1.7.", "scatter": "Independent searches of one solute's outer waters scatter by about 6 kJ/mol, which here is a standard deviation of about 1.3 in the value.", "log₁₀ K of binding": {"ωB97M-V": 13.7, "PBE0-D3(BJ)": 15.0, "r²SCAN-D4": 13.2, "CCSD(T)": 15.5}, "agreement": "The 4 methods agree in sign, and span 2.3, or 17% of ωB97M-V's value. They share the structures and the model of the water, whose errors aren't in that spread."}, {"model": "with no outer waters", "equation": "[Al(H₂O)₆]³⁺ + C₄H₅NO₄²⁻ ⇌ [Al(C₄H₅NO₄)(H₂O)₃]⁺ + 3 H₂O", "known_error": "Against 553 binding constants that were measured, or follow from measured constants, ωB97M-V's values with no outer waters were 9.3 powers of ten off on average (185% of their mean size), with a mean error of +9.3. The other methods' average misses were: PBE0-D3(BJ) 10.0, r²SCAN-D4 10.1, LC-ωPBE-D3(BJ) 10.4, CCSD(T) 9.1 (on 188). Between like-charged cases that differ only in the ion or the ligand, the 2741 changes were off by 121% of their measured mean size, and 93% of the 1754 of a power of ten or more had the right sign. Within one oxidation state, the 2708 changes were off by 120% of their measured mean size, and 93% of the 1736 of a power of ten or more had the right sign. The check of ωB97M-V, whose marks were 2 powers of ten, 50% and 85%, was missed. For the 80 with a ligand that we class, like this one, as binding by three or more donors, the mean error was +16.8, with a standard deviation of 9.9. For the 22 with this case's charges, the mean error was +14.4, with a standard deviation of 6.3. For the 10 with this ion, the mean error was +20.4, with a standard deviation of 11.9. For the 6 with this ligand, the mean error was +14.2, with a standard deviation of 4.5.", "log₁₀ K of binding": {"ωB97M-V": 30.3, "PBE0-D3(BJ)": 31.1, "r²SCAN-D4": 29.2, "LC-ωPBE-D3(BJ)": 32.4, "CCSD(T)": 32.1}, "agreement": "The 5 methods agree in sign, and span 3.2, or 11% of ωB97M-V's value. They share the structures and the model of the water, whose errors aren't in that spread.", "in_another_continuum": {"ωB97M-V in C-PCM": 44.7}}], "free_energy's_parts_kJ_per_mol": {"ωB97M-V energy in a vacuum": -2406.7, "ωB97M-V SMD solvation": 2268.9, "B3LYP-D4 nuclear motion, with spin and symmetry": -35.2, "total with no outer waters": -173.0, "ωB97M-V change to the model with outer waters": 94.8, "total with 12 outer waters": -78.2}, "species": [{"species": "[Al(H₂O)₆]³⁺", "spin": "singlet", "coordination_number": 6, "shape": "octahedral", "bonds_to_the_centre": [{"donor": "H₂O", "B3LYP-D4_lengths_Å": [1.901, 1.901, 1.902, 1.902, 1.902, 1.903], "ωB97M-V_bond_orders": [0.38, 0.38, 0.38, 0.38, 0.37, 0.38]}], "ωB97M-V_charges_e": {"Al": 1.6, "H₂O, on average": 0.23}, "most_positive_proton": {"on": "O", "ωB97M-V_charge_e": 0.462, "B3LYP-D4_bond_length_Å": 0.973}, "ωB97M-V_levels_eV": {"highest filled": -13.354, "lowest empty": 0.156}, "ωB97M-V_dipole_D": 2.11, "ωB97M-V_SMD_solvation_energy_kJ_per_mol": -1971.8, "CCSD_T1_diagnostic": 0.008, "B3LYP-D4_zero_point_energy_kJ_per_mol": 400.5, "B3LYP-D4_symmetric_stretch_of_the_bonds_to_the_centre_cm⁻¹": 475, "symmetry_number": 24, "searched": {"relaxations by the learned potential": 264, "constitutions ranked by DFT": 7, "forms that DFT began to relax": 2}, "its_clusters_with_outer_waters": [{"hydrogen_bonds_given_to_the_outer_waters": 12, "hydrogen_bonds_taken_from_them": 1, "ωB97M-V_charge_on_them_e": 1.05, "B3LYP-D4_bonds_to_the_centre_Å": {"H₂O": [1.897, 1.899, 1.904, 1.906, 1.91, 1.936]}, "ωB97M-V_chemical_potential_less_that_with_no_outer_waters_kJ_per_mol": -100.9}, {"hydrogen_bonds_given_to_the_outer_waters": 12, "hydrogen_bonds_taken_from_them": 1, "ωB97M-V_charge_on_them_e": 1.06, "B3LYP-D4_bonds_to_the_centre_Å": {"H₂O": [1.897, 1.903, 1.908, 1.912, 1.913, 1.917]}, "ωB97M-V_chemical_potential_less_that_with_no_outer_waters_kJ_per_mol": -102.1}, {"hydrogen_bonds_given_to_the_outer_waters": 12, "hydrogen_bonds_taken_from_them": 1, "ωB97M-V_charge_on_them_e": 1.04, "B3LYP-D4_bonds_to_the_centre_Å": {"H₂O": [1.903, 1.906, 1.907, 1.907, 1.916, 1.925]}, "ωB97M-V_chemical_potential_less_that_with_no_outer_waters_kJ_per_mol": -100.4}]}, {"species": "C₄H₅NO₄²⁻", "spin": "singlet", "most_positive_proton": {"on": "N", "ωB97M-V_charge_e": 0.285, "B3LYP-D4_bond_length_Å": 1.02}, "ωB97M-V_most_negative_donor's_charge_e": -0.79, "ωB97M-V_levels_eV": {"highest filled": -8.408, "lowest empty": 1.135}, "ωB97M-V_dipole_D": 6.01, "ωB97M-V_SMD_solvation_energy_kJ_per_mol": -835.2, "CCSD_T1_diagnostic": 0.0168, "B3LYP-D4_zero_point_energy_kJ_per_mol": 255.0, "symmetry_number": 1, "searched": {"relaxations by the learned potential": 220, "constitutions ranked by DFT": 1, "forms that DFT began to relax": 4}, "its_clusters_with_outer_waters": [{"hydrogen_bonds_given_to_the_outer_waters": 0, "hydrogen_bonds_taken_from_them": 10, "ωB97M-V_charge_on_them_e": -0.75, "ωB97M-V_chemical_potential_less_that_with_no_outer_waters_kJ_per_mol": -25.4}, {"hydrogen_bonds_given_to_the_outer_waters": 0, "hydrogen_bonds_taken_from_them": 9, "ωB97M-V_charge_on_them_e": -0.73, "ωB97M-V_chemical_potential_less_that_with_no_outer_waters_kJ_per_mol": -24.5}, {"hydrogen_bonds_given_to_the_outer_waters": 0, "hydrogen_bonds_taken_from_them": 10, "ωB97M-V_charge_on_them_e": -0.74, "ωB97M-V_chemical_potential_less_that_with_no_outer_waters_kJ_per_mol": -27.9}]}, {"species": "[Al(C₄H₅NO₄)(H₂O)₃]⁺", "spin": "singlet", "coordination_number": 6, "shape": "octahedral", "opposite_each_other": ["H₂O and H₂O", "H₂O and amine N of C₄H₅NO₄", "carboxyl O of C₄H₅NO₄ and carboxyl O of C₄H₅NO₄"], "bonds_to_the_centre": [{"donor": "carboxyl O of C₄H₅NO₄", "B3LYP-D4_lengths_Å": [1.845, 1.846], "ωB97M-V_bond_orders": [0.45, 0.45]}, {"donor": "amine N of C₄H₅NO₄", "B3LYP-D4_lengths_Å": [2.013], "ωB97M-V_bond_orders": [0.32]}, {"donor": "H₂O", "B3LYP-D4_lengths_Å": [1.916, 1.951, 1.975], "ωB97M-V_bond_orders": [0.38, 0.35, 0.34]}], "ωB97M-V_charges_e": {"Al": 1.49, "C₄H₅NO₄": -1.15, "H₂O, on average": 0.22}, "most_positive_proton": {"on": "O", "ωB97M-V_charge_e": 0.457, "B3LYP-D4_bond_length_Å": 0.973}, "ωB97M-V_levels_eV": {"highest filled": -10.416, "lowest empty": 0.447}, "ωB97M-V_dipole_D": 8.93, "ωB97M-V_SMD_solvation_energy_kJ_per_mol": -445.8, "CCSD_T1_diagnostic": 0.0134, "B3LYP-D4_zero_point_energy_kJ_per_mol": 472.5, "symmetry_number": 2, "searched": {"relaxations by the learned potential": 264, "constitutions ranked by DFT": 32, "forms that DFT began to relax": 9}, "B3LYP-D4_harmonic_wavenumbers_cm⁻¹": "63i 76 87 130 132 138 161 164 188 226 236 264 277 286 315 332 377 379 383 411 440 449 480 486 508 551 556 620 630 695 704 728 746 776 935 936 964 966 1048 1102 1150 1201 1309 1310 1330 1336 1361 1415 1436 1468 1596 1600 1602 1700 1703 3084 3085 3147 3149 3485 3722 3730 3734 3786 3800 3806", "B3LYP-D4_atoms_Å": "Al 0.000 0.000 0.000; N 1.875 0.050 0.730; C 1.821 -0.459 2.112; C 0.621 -1.406 2.233; O -0.268 -1.297 1.285; O 0.518 -2.180 3.181; C 2.415 1.396 0.465; C 1.701 1.971 -0.765; O 0.586 1.375 -1.084; O 2.155 2.940 -1.366; H 2.405 -0.620 0.166; H 1.656 0.376 2.808; H 2.744 -0.978 2.408; H 2.193 2.058 1.316; H 3.501 1.393 0.305; O -0.571 1.352 1.322; O 0.532 -1.334 -1.321; O -1.778 -0.067 -0.712; H -0.821 2.241 1.017; H -1.198 1.104 2.022; H 0.541 -1.078 -2.259; H 0.132 -2.219 -1.274; H -2.507 -0.355 -0.135; H -2.106 0.698 -1.217", "its_clusters_with_outer_waters": [{"hydrogen_bonds_given_to_the_outer_waters": 7, "hydrogen_bonds_taken_from_them": 3, "ωB97M-V_charge_on_them_e": 0.43, "B3LYP-D4_bonds_to_the_centre_Å": {"carboxyl O of C₄H₅NO₄": [1.855, 1.88], "amine N of C₄H₅NO₄": [2.034], "H₂O": [1.901, 1.918, 1.943]}, "ωB97M-V_chemical_potential_less_that_with_no_outer_waters_kJ_per_mol": -59.4}], "the_first_cluster's_B3LYP-D4_atoms_Å": "Al 0.000 0.000 0.000; N 1.861 -0.202 0.797; C 1.717 -0.496 2.231; C 0.356 -1.162 2.444; O -0.499 -0.971 1.500; O 0.099 -1.821 3.461; C 2.648 0.965 0.382; C 2.099 1.472 -0.950; O 0.928 1.020 -1.278; O 2.734 2.283 -1.630; H 2.284 -1.025 0.336; H 1.718 0.441 2.810; H 2.521 -1.139 2.617; H 2.535 1.780 1.113; H 3.720 0.744 0.280; O -0.280 1.641 1.001; O 0.214 -1.623 -1.000; O -1.770 0.110 -0.684; H -0.376 2.474 0.468; H -1.086 1.603 1.605; H 0.134 -1.545 -1.989; H -0.370 -2.379 -0.700; H -2.465 -0.233 -0.057; H -2.110 0.963 -1.083; O 0.930 4.089 -2.693; H 0.403 3.568 -3.324; H 1.641 3.463 -2.417; O -0.682 3.850 -0.520; H -0.835 4.703 -0.088; H -0.058 4.022 -1.276; O -3.685 3.709 1.304; H -4.648 3.784 1.398; H -3.539 3.614 0.349; O -2.306 -2.985 2.417; H -2.738 -3.638 2.988; H -1.534 -2.639 2.922; O 0.154 -1.196 -3.638; H -0.293 -1.771 -4.277; H -0.204 -0.282 -3.774; O -1.300 -3.630 -0.115; H -2.069 -3.797 -0.681; H -1.676 -3.437 0.776; O -3.483 -0.791 1.182; H -3.152 -1.602 1.637; H -4.426 -0.935 1.015; O -0.447 1.472 -3.611; H -1.312 1.738 -3.240; H 0.123 1.414 -2.810; O 2.903 -1.091 -3.166; H 3.393 -1.495 -3.897; H 1.955 -1.160 -3.422; O -2.472 1.506 2.459; H -2.906 0.710 2.081; H -2.977 2.270 2.094; O -2.513 2.355 -1.843; H -1.987 3.036 -1.354; H -3.437 2.647 -1.827; O 3.438 -2.178 -0.688; H 3.237 -1.840 -1.595; H 3.057 -3.068 -0.666"}], "notes_on_the_results": {"doubts": ["C₄H₅NO₄²⁻: In a cluster with outer waters: It has an imaginary wavenumber of 103i cm⁻¹, which was counted as real, so it may not be a minimum."]}, "run_times": ["a search by a learned potential (OrbMol-v2, with a cheap continuum), with single points by B3LYP-D4 in C-PCM water in PySCF, 2 runs (3 to 22 atoms): 18 to 154 s each on 8 vCPUs (AMD EPYC).", "relaxation of the likeliest forms by B3LYP-D4 in C-PCM water, in PySCF, 3 runs (14 to 27 atoms): 121 to 822 s each on 8 vCPUs (AMD EPYC, Intel Xeon).", "a search by a learned potential (OrbMol-v2, with a cheap continuum), with single points and forces by B3LYP-D4 in C-PCM water in PySCF (22 atoms): 209 s on 8 vCPUs (AMD EPYC).", "relaxation of the likeliest forms by B3LYP-D4 in C-PCM water, in PySCF (3 atoms): 17 s on 4 vCPUs (AMD EPYC).", "vibrations by B3LYP-D4 in C-PCM water, in PySCF, 2 runs (3 to 14 atoms): 5 to 502 s each on 4 vCPUs (AMD EPYC, Intel Xeon).", "def2-TZVPD single points in PySCF, in four functionals in SMD water, and in ωB97M-V also in C-PCM and a vacuum, 9 runs (3 to 24 atoms): 11 to 1,402 s each on 4 vCPUs (AMD EPYC, Intel Xeon).", "vibrations by B3LYP-D4 in C-PCM water, in PySCF, 2 runs (19 to 24 atoms): 289 to 623 s each on 16 vCPUs (AMD EPYC).", "a search of outer waters by a learned potential (OrbMol-v2, with a cheap continuum), 7 runs (50 to 60 atoms): 646 to 1,444 s each on 32 vCPUs (AMD EPYC, Intel Xeon).", "relaxation with outer waters by B3LYP-D4 in C-PCM water, in PySCF, 7 runs (50 to 60 atoms): 590 to 1,484 s each on 16 vCPUs (AMD EPYC, Intel Xeon).", "vibrations with outer waters by B3LYP-D4 in C-PCM water, in PySCF, 15 runs (50 to 60 atoms): 1,237 to 4,443 s each on 32 vCPUs (AMD EPYC, Intel Xeon).", "def2-TZVPD single points in PySCF, in three functionals in SMD water, 6 runs (50 to 55 atoms): 827 to 2,255 s each on 16 vCPUs (AMD EPYC).", "a search by a learned potential (OrbMol-v2, with a cheap continuum), with single points by B3LYP-D4 in C-PCM water in PySCF (14 atoms): 112 s on 16 vCPUs (AMD EPYC).", "a search by a learned potential (OrbMol-v2, with a cheap continuum), with single points and forces by B3LYP-D4 in C-PCM water in PySCF (30 atoms): 928 s on 16 vCPUs (AMD EPYC).", "def2-TZVPD single points in PySCF, in four functionals in SMD water, and in ωB97M-V also in C-PCM and a vacuum (27 atoms): 577 s on 8 vCPUs (Intel Xeon).", "def2-TZVPD single points in PySCF, in three functionals in SMD water (60 atoms): 1,075 s on 32 vCPUs (AMD EPYC)."]}